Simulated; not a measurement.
{"formula": "BaSr2As2", "space_group": "P-3m1", "property": "phonon spectrum", "method": {"name": "harmonic phonons by finite displacements in r²SCAN+rVV10", "program": "The DFT code for the forces and phonopy 4.13 for the interpolation, with our own scripts for the force constants and sums", "known_error": "In our tests of r²SCAN on insulators without moments, the highest optical frequency at Γ, without any longitudinal shift, was typically 1.3% from the measured one (91 crystals) and the entropy at 298 K 1.2% (62), with nine in ten within about 6 and 4%, but one soft polar mode was 30% too low."}, "notes": ["The force constants are from frozen waves at 8 distinct wavevectors, on a superlattice that is at least 15 Å across.", "The LO–TO splitting is from Born charges and ε∞ found by perturbation theory with r²SCAN.", "The optical frequencies at Γ are without the shift of the longitudinal modes.", "The sums over the modes are given whether or not the crystal survives to each temperature, and leave out anharmonicity and thermal expansion.", "An instability between the calculated wavevectors could be missed, as could a weak one to a uniform strain.", "The Debye temperature is that of a Debye spectrum with the same mean frequency, and can lie far from the usual one, which rests on the sound waves.", "The dispersion's lines are in the reciprocal axes of the conventional cell, and run from Γ up to the wave that doubles the primitive cell. A point with * is interpolated, which is least sure for the lowest branches, and can make a real mode imaginary. At ζ = 0 the longitudinal modes have their shift for that direction.", "The remaining notes are on the crystal's structure and ground state.", "The gap in r²SCAN+rVV10 is typically 20 to 30% too narrow, by our tests."], "structure": {"cell": {"a": 5.116, "c": 7.905}, "sites": [["Ba", "1a", 0, 0, 0], ["Sr", "2d", "1/3", "2/3", 0.3496], ["As", "2d", "1/3", "2/3", 0.7591]], "relaxed_in": "r²SCAN+rVV10", "starting_structure": "a calculated one from the Alexandria database"}, "values": {"has_imaginary_modes": false, "highest_frequency_cm-1": 198, "optical_frequencies_at_gamma_cm-1": [71, 71, 80, 80, 102, 114, 118, 131, 158, 158, 161, 161], "highest_longitudinal_frequency_at_gamma_cm-1": 198, "frequencies_at_zone_boundary_cm-1": {"L": [40, 47, 68, 68, 81, 86, 90, 99, 112, 138, 147, 154, 159, 160, 161], "A": [45, 45, 50, 52, 52, 71, 82, 82, 119, 143, 158, 158, 160, 160, 164], "M": [54, 59, 62, 68, 81, 90, 100, 102, 112, 124, 143, 154, 158, 160, 164]}, "dispersion_cm-1": {"(ζ, 0, 0)": {"ζ = 0": [0, 0, 0, 71, 80, 80, 83, 102, 114, 118, 131, 158, 161, 161, 198], "ζ = 1/8*": [18, 23, 35, 70, 79, 82, 83, 101, 114, 119, 129, 158, 161, 161, 196], "ζ = 1/4*": [35, 44, 63, 68, 76, 86, 87, 99, 114, 123, 128, 156, 159, 161, 188], "ζ = 3/8*": [47, 60, 62, 65, 81, 89, 96, 102, 112, 120, 142, 151, 154, 160, 176], "ζ = 1/2": [54, 59, 62, 68, 81, 90, 100, 102, 112, 124, 143, 154, 158, 160, 164]}, "(ζ, ζ, 0)": {"ζ = 0": [0, 0, 0, 71, 80, 80, 83, 102, 114, 118, 131, 158, 161, 161, 198], "ζ = 1/6": [36, 53, 65, 66, 81, 86, 91, 98, 114, 121, 130, 155, 157, 161, 185], "ζ = 1/4*": [47, 60, 61, 74, 88, 95, 100, 105, 109, 121, 143, 145, 154, 161, 171], "ζ = 1/3": [50, 58, 58, 87, 91, 91, 103, 103, 115, 132, 132, 154, 155, 155, 162], "ζ = 1/2": [54, 59, 62, 68, 81, 90, 100, 102, 112, 124, 143, 154, 158, 160, 164]}, "(0, 0, ζ)": {"ζ = 0": [0, 0, 0, 71, 71, 80, 80, 112, 114, 131, 158, 158, 161, 161, 165], "ζ = 1/8*": [13, 13, 14, 69, 69, 80, 80, 103, 118, 134, 158, 158, 161, 161, 165], "ζ = 1/4*": [26, 26, 28, 65, 65, 81, 81, 91, 119, 138, 158, 158, 161, 161, 165], "ζ = 3/8*": [37, 37, 42, 58, 58, 79, 82, 82, 119, 142, 158, 158, 161, 161, 164], "ζ = 1/2": [45, 45, 50, 52, 52, 71, 82, 82, 119, 143, 158, 158, 160, 160, 164]}}, "density_of_states": {"bin_width_cm-1": 10, "percent_of_modes": [0, 0, 1, 2, 4, 8, 8, 5, 11, 9, 7, 4, 5, 4, 4, 13, 8, 3, 1, 0]}, "mean_frequency_cm-1": 107, "mean_frequency_by_element_cm-1": {"Ba": 72, "Sr": 111, "As": 120}, "debye_temperature_of_the_mean_frequency_K": 205, "widest_gap_cm-1": 0, "zero_point_energy_meV_per_atom": 19.9, "vibrational_free_energy_meV_per_atom": {"50 K": 19, "100 K": 11, "200 K": -17, "298 K": -57, "600 K": -226, "1000 K": -509}, "vibrational_entropy_J_per_K_mol_atoms": {"50 K": 7.6, "100 K": 19.2, "200 K": 34.6, "298 K": 44.2, "600 K": 61.4, "1000 K": 74.1}, "isochoric_heat_capacity_J_per_K_mol_atoms": {"50 K": 12.6, "100 K": 20.2, "200 K": 23.6, "298 K": 24.3, "600 K": 24.8, "1000 K": 24.9}, "isochoric_specific_heat_at_298_K_J_per_g_K": 0.263, "mean_on_site_force_constant_N_per_m": {"Ba": 47, "Sr": 73, "As": 70}, "rms_displacement_along_one_axis_at_298_K_Å": {"Ba": 0.126, "Sr": 0.122, "As": 0.118}, "rms_displacement_along_one_axis_at_0_K_Å": {"Ba": 0.044, "Sr": 0.047, "As": 0.047}, "rms_displacement_by_axis_at_298_K_Å": {"Ba": {"c": 0.119, "perpendicular to c": 0.13}, "Sr": {"c": 0.139, "perpendicular to c": 0.113}, "As": {"c": 0.129, "perpendicular to c": 0.111}}}, "ground_state": {"method": "r²SCAN+rVV10", "program": "dft", "energy_above_hull_meV_per_atom": 2, "magnetic_order": "none"}, "notes_on_the_results": {"notes": ["The zone's boundary is listed only where a wave doubles the cell. The softest mode there has 47% of its kinetic energy on Sr, 28% on Ba and 25% on As. Sr moves furthest.", "The spectrum has no gap wider than 6 cm⁻¹."]}, "run_times": {"this_property": ["r²SCAN+rVV10 single point, 7 runs (5 atoms, 144 k-points): 12 to 29 s each on 4 vCPUs (AMD EPYC), summing to 3.0 min.", "r²SCAN+rVV10 single point, 30 runs: from 11 s (10 atoms, 72 k-points) to 49 s (30 atoms, 24 k-points) on 16 vCPUs (AMD EPYC), summing to 12 min.", "r²SCAN DFPT permittivity and Born charges with their ground state (5 atoms, 108 k-points, further k-points of its own for the field's response): 32 s on 4 vCPUs (AMD EPYC).", "phonopy, phonon spectrum and thermal properties from given force constants (5 atoms): 2 s on 4 vCPUs (Intel Xeon).", "phonopy, phonon density of states from given force constants (5 atoms): 2 s on 4 vCPUs (Intel Xeon).", "phonopy, phonon dispersion from given force constants (5 atoms): 1 s on 4 vCPUs (Intel Xeon).", "Together these used 3.4 vCPU-hours."]}}